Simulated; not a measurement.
{"formula": "CoTeCl", "space_group": "C2/m", "property": "relaxed structure and formation energy", "method": {"name": "r²SCAN+rVV10", "program": "dft", "known_error": "On layered crystals in our tests, it missed measured formation enthalpies by 0.08 eV per atom and volumes by 1.9% on average. Its competing phases and elements may have used any of our builds. Put on one zero, their energies agreed within 0.13 meV per atom in nine of ten, but about one magnetic run in fifty ended in another state."}, "notes": ["A learned potential took the relaxation's first steps, and DFT finished it. No distortion of lower symmetry was looked for, except any that an order of spins or orbitals brings, so the crystal may be unstable against one.", "The values with spin–orbit coupling rest on a further run, with no atom moved. All the others leave it out.", "The hull is built from a list of measured and predicted phases of these elements, in the same method. Most of those were relaxed by a learned potential and then loosely by DFT, which in a few left the potential's cell as it was.", "In our tests the cohesive energies of 22 transition metals missed by 0.4 eV per atom on average, and a compound carries its elements' errors in proportion.", "Our list of phases has no other structure of this formula, so none was compared."], "caution": "Some of these results are doubtful; see the notes after them.", "structure": {"cell": {"a": 13.084, "b": 3.502, "c": 6.285, "beta": 116.68}, "sites": [["Co", "4i", 0.2504, 0, 0.239], ["Te", "4i", 0.1365, 0, 0.4695], ["Cl", "4i", 0.3588, 0, 0.0249]], "relaxed_in": "r²SCAN+rVV10", "before_relaxation": {"source": "a calculated one, made by putting other elements into a structure from the Materials Project or the Crystallography Open Database and relaxing it with the learned potential PET-OMat", "space_group": "C2/m", "cell": {"a": 13.971, "b": 3.567, "c": 6.351, "beta": 115.22}, "sites": [["Co", "4i", 0.2502, 0, 0.2427], ["Te", "4i", 0.1467, 0, 0.4799], ["Cl", "4i", 0.3513, 0, 0.0203]]}}, "values": {"formation_energy_eV_per_atom": -0.51, "energy_above_hull_meV_per_atom": 123, "cohesive_energy_eV_per_atom": 3.45, "band_gap_eV": 0.95, "gap_is_direct": false, "least_direct_gap_eV": 1.01, "density_g_per_cm3": 5.73, "volume_Å3_per_atom": 21.44, "magnetic_order": "none", "formation_energy_with_spin_orbit_eV_per_atom": -0.507, "band_gap_with_spin_orbit_eV": 0.93, "least_direct_gap_with_spin_orbit_eV": 0.99, "dimensions_of_bonding": 2, "is_polar": false, "nearest_neighbours_Å": {"Co–Cl": 2.35, "Co–Te": 2.49}, "neighbours": {"Co": "3 Cl (1 at 2.35 and 2 at 2.39 Å) and 3 Te (2 at 2.49 and 1 at 2.50 Å) [CoCl₃Te₃ octahedron, angles 83 to 96°]", "Te": "3 Co (2 at 2.49 and 1 at 2.50 Å)", "Cl": "3 Co (1 at 2.35 and 2 at 2.39 Å)"}, "shortest_distances_of_other_pairs_Å": {"Co–Co": 3.47}, "lowest_mixture_of_other_formulas": [{"formula": "CoCl2", "space_group": "R-3m", "share_of_atoms": 0.5, "formation_energy_eV_per_atom": -1.074, "structure_is_from": "the Materials Project"}, {"formula": "CoTe2", "space_group": "Pnnm", "share_of_atoms": 0.5, "formation_energy_eV_per_atom": -0.192, "structure_is_from": "the Materials Project"}], "energy_above_that_mixture_meV_per_atom": 123}, "notes_on_the_results": {"notes": ["Through its 3 Te and 3 Cl, Co shares edges with 6 Co.", "The strongest bonds, judged by their lengths, form layers, and the shortest contact between those is Te–Te at 3.76 Å.", "The formation energy is relative to ferromagnetic fcc Co (lower in r²SCAN+rVV10 than its usual form), trigonal Te and Cl₂ molecules.", "The relaxed crystal is itself among the listed phases, one built by analogy with a form of RhTeCl.", "No lower state came from starting with parallel or opposed spins.", "The band gap is indirect, from a point near k = (0.37, 0.21, 0.15) to a point near k = (0.35, 0.26, 0.34). At their nearest, the two edges' k-points lie 0.23 Å⁻¹ apart. The least direct gap lies at a point near k = (0.42, 0.26, 0.3). Here k is in the reciprocal axes of the conventional cell.", "At its size, the gap in r²SCAN+rVV10 is typically 20 to 40% too narrow, by our tests, and can be under half the real one."]}, "run_times": {"relaxation_and_ground_state": ["r²SCAN+rVV10 single point, 3 runs (6 atoms): from 7 s (48 k-points, light settings) to 12 s (64 k-points, spin-polarised) on 4 vCPUs, summing to 26 s.", "r²SCAN+rVV10 single point, 7 runs (spin-polarised, light settings): from 8 s (6 atoms, 240 k-points) to 13 s (12 atoms, 120 k-points) on 16 vCPUs (AMD EPYC), summing to 76 s.", "r²SCAN+rVV10 relaxation, 2 runs (6 atoms): 16 s (80 k-points, 5 steps) and 19 s (64 k-points, 9 steps) on 4 vCPUs.", "r²SCAN+rVV10 relaxation, 5 runs: from 7 s (6 atoms, 288 k-points, 2 steps) to 41 s (12 atoms, 4×4×4 k-mesh, spin-polarised, 11 steps) on 16 vCPUs (AMD EPYC), summing to 2.1 min.", "r²SCAN+rVV10 single point with band energies (6 atoms, 200 k-points, bands at 286 k-points): 6 s on 16 vCPUs (Intel Xeon).", "r²SCAN+rVV10 single point with band energies, 2 runs (6 atoms, 200 k-points): 10 s (bands at 34 k-points) and 12 s (bands at 91 k-points) on 4 vCPUs (AMD EPYC).", "r²SCAN+rVV10+SOC single point with band energies (6 atoms, 96 k-points, bands at 15 k-points): 8 s on 16 vCPUs (AMD EPYC).", "Together these used 63 vCPU-minutes."]}}